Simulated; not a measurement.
{"formula": "IrBi2", "space_group": "P2_1/c", "property": "plasma frequency and Fermi velocity", "method": {"name": "r²SCAN+rVV10", "program": "The DFT code and BoltzTraP2 26.3.1", "known_error": "In our tests on 28 metals, its plasma frequencies missed the measured ones by 13% in the median and were mostly too high, most of all in the magnets Fe and FeSn, at 1.7 and 2.6 times the measured."}, "notes": ["BoltzTraP2 interpolated the bands from 552 irreducible k-points. The sums over the Fermi surface are at 300 K, without spin–orbit coupling. The plasma frequency is Drude's, unscreened. All electrons are taken to have one mean free path λ, which isn't calculated. Correlations that make electrons heavier are left out."], "caution": "Some of these results are doubtful; see the notes after them.", "values": {"plasma_frequency_eV": 1.13, "rms_fermi_velocity_1e5_m_per_s": 4.04, "resistivity_times_mean_free_path_1e-16_ohm_m2": 163, "lowest_plasma_frequency_eV": 0.72, "highest_plasma_frequency_eV": 1.29, "resistivity_times_mean_free_path_along_best_axis_1e-16_ohm_m2": 128, "resistivity_times_mean_free_path_along_worst_axis_1e-16_ohm_m2": 363}, "structure": {"cell": {"a": 6.91, "b": 6.814, "c": 6.995, "beta": 115.94}, "sites": [["Ir", "4e", 0.228, 0.0014, 0.2105], ["Bi", "4e", 0.1541, 0.6396, 0.325], ["Bi", "4e", 0.3537, 0.1388, 0.622]], "relaxed_in": "r²SCAN+rVV10", "starting_structure": "a calculated one from the Materials Project"}, "ground_state": {"method": "r²SCAN+rVV10", "program": "dft", "energy_above_hull_meV_per_atom": 0, "magnetic_order": "none"}, "notes_on_the_results": {"notes": ["The plasma frequency is 1.29 eV at 15° from c, 1.28 along b and 0.72 at 15° from the normal to the bc plane, with a root mean square of 1.13. On their own k-mesh, these sums have 0.074 states per eV and atom at the Fermi level.", "The resistivity times λ is 363 × 10⁻¹⁶ Ω m² at 12° from the normal to the bc plane and 128 across that direction, with a harmonic mean of 163.", "In this method it has few carriers, whose number rests on a slight overlap of the bands, so these figures are only rough.", "The remaining notes are on the crystal's structure and ground state.", "The ground state's bands, in r²SCAN+rVV10, touch or overlap only slightly, and that functional can close a real gap.", "Spin–orbit coupling takes the ground state's density of states at the Fermi level from 0.07 to 0.05 per eV per atom."]}, "run_times": {"this_property": ["r²SCAN+rVV10 single point with band energies, 5 runs (12 atoms, 144 k-points): from 15 s (bands at 75 k-points) to 33 s (bands at 552 k-points) on 16 vCPUs (AMD EPYC), summing to 1.9 min.", "BoltzTraP2, band interpolation and Boltzmann transport, 3 runs (12 atoms): from 3 s (5 bands, 75 irreducible k-points) to 4 s (6 bands, 552 irreducible k-points) on 4 vCPUs (AMD EPYC), summing to 11 s.", "Together these used 32 vCPU-minutes."]}}